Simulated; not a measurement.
{"formula": "Rb2CoPdO4", "space_group": "Amm2", "property": "orbital make-up of the electronic states", "method": {"name": "r²SCAN+U (U = 2.3 eV on Co), with Löwdin's projections of the states", "program": "our DFT code", "known_error": "In our tests on eleven compounds of Cr to Ni, VASP's U, which acts on other orbitals than our DFT code's, gave the d states 1 to 9 points more of the valence edge, in one made the lowest empty state another band's, and moved the d states' centre up by up to 0.4 eV and the anion's p down by up to 0.6 in the five where those were compared, while another choice of orbitals often changes a share by 10 to 60% of itself."}, "notes": ["Our DFT code projects the states on free atoms' orbitals, made orthogonal by Löwdin's method, and our own script averages over energy, so counts and shares are approximate.", "A shell's centre is the mean energy of the middle 80% of its filled states, over all its element's atoms, and its marks are the means around their 10% and 90% points. Its count includes its share of the bonds, so a formally empty shell has one too.", "What a shell has below the lowest energy that is counted, as in the 2s bands of N, O and F, is left out, so its count can be short.", "Energies are from the valence-band top, and states are counted down to −12 eV, or −17 for Rb 4p. A shell may have gaps between its marks, so its centre is a mean and needn't be a level. Weight in a distant band can pull a mark far out, and the centre too.", "The U lowers the filled states of the shell that it acts on and raises the empty ones, so these figures depend on its size.", "The shares of the highest filled and the lowest empty state are means over any states that are degenerate with them. Those within 0.3 eV can differ, since a flatter band nearby can outweigh that state.", "The rest of the states lies in shells that aren't named, such as most elements' outer s, or in no orbital, as between the atoms. Most metals' empty p shells aren't projected on, so their neighbours' counts and shares take in part of that weight.", "These states are calculated without spin–orbit coupling, which would split Rb 4p.", "The remaining notes are on the crystal's structure and ground state.", "In our tests on oxides, the gap in r²SCAN with a U missed measured ones by 0.5 eV on average, and was about as often too wide as too narrow.", "r²SCAN+U can choose the wrong magnetic order, or give one to a crystal that really has none."], "caution": "The crystal's structure or ground state is in some doubt; see the notes after the results.", "structure": {"cell": {"a": 5.689, "b": 4.839, "c": 11.908}, "sites": [["Rb", "2a", 0, 0, 0], ["Rb", "2b", 0.5, 0, 0.3842], ["Co", "2a", 0, 0, 0.6931], ["Pd", "2b", 0.5, 0, 0.6878], ["O", "4c", 0.2208, 0, 0.5861], ["O", "4c", 0.229, 0, 0.7949]], "relaxed_in": "r²SCAN+U (U = 2.3 eV on Co)", "starting_structure": "a calculated one from the Open Quantum Materials Database"}, "values": {"filled_shells": {"Rb 4p": {"electrons_per_atom": 6.0, "centre_eV": -10.12, "lower_mark_eV": -10.4, "upper_mark_eV": -9.9}, "Co 3d": {"electrons_per_atom": 6.9, "centre_eV": -4.56, "lower_mark_eV": -6.8, "upper_mark_eV": -1.7}, "Pd 4d": {"electrons_per_atom": 8.5, "centre_eV": -1.83, "lower_mark_eV": -4.9, "upper_mark_eV": -0.2}, "O 2p": {"electrons_per_atom": 5.0, "centre_eV": -3.02, "lower_mark_eV": -5.5, "upper_mark_eV": -0.8}}, "shares_within_0.3_eV_of_the_valence_band_top_percent": {"Pd 4d": 52, "O 2p": 41, "Co 3d": 3, "the rest": 3}, "shares_within_0.3_eV_of_the_conduction_band_bottom_percent": {"Co 3d": 64, "O 2p": 28, "Pd 4d": 4, "the rest": 3}, "shares_of_the_highest_filled_state_percent": {"Pd 4d": 51, "O 2p": 44, "Co 3d": 2, "the rest": 4}, "shares_of_the_lowest_empty_state_percent": {"Co 3d": 54, "O 2p": 36, "Pd 4d": 7, "the rest": 3}}, "ground_state": {"method": "r²SCAN+U", "program": "our DFT code", "energy_above_hull_meV_per_atom": 77, "magnetic_order": "antiferromagnetic"}, "notes_on_the_results": {"notes": ["The highest energy at which Rb 4p holds most of the states is −9.80 eV, and the next band begins 2.40 eV above that.", "The remaining notes are on the crystal's structure and ground state.", "The electrons with a U may settle in several states, and this is the lowest that a search found in this cell."]}, "run_times": {"this_property": ["Our DFT code, r²SCAN+U single point with density of states (16 atoms, 80 k-points, 640-point k-mesh for the density of states, spin-polarised): 2.4 min on 16 vCPUs (Intel Xeon)."]}}